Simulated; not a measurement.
{"subject": "Segregation of Ni in place of Si to the coincidence interface of Pnma NiSi(010) with two sheets of graphene", "series": ["Guests in place of Si at the coincidence interface of Pnma NiSi(010) with two sheets of graphene, in which the guest changes", "Ni in place of Si at the interfaces of NiSi (MnP type), in which the other material or the faces that meet changes"], "method": "Plane-wave PAW r²SCAN+rVV10, at a cutoff of 480 eV, with no spin–orbit coupling, zero-point energy or entropy. The periodic cell has 214 sites and one guest for every 1.13 nm² of the interface, 7.5 Å from its images. Its size is fixed, and its second interface, whose atoms are held, is 15.1 Å away across the NiSi. The learned potential PET-MAD proposed forms at the interface from 76 starts. r²SCAN+rVV10 relaxed 8 of those forms, mostly the likeliest to be lowest. The perfect crystal, in a cell of 96 sites, was searched likewise. A guest beside a vacancy wasn't tried, and a large one may lie lower there. Nor was it tried on the sites of the C or inside that, where it may lie lower. Relaxations ran to 0.015 eV/Å, looser than the program's default, on 3 k-points with a Gaussian smearing of 0.25 eV. Each energy is a single point on 24 k-points, at a smearing of 0.15 eV, with a search for lower electronic states, extrapolated to no smearing. In those the program solves a few k-points and interpolates to the rest, which isn't its default, and the search's trials take a coarser mesh. The other cells' meshes are about as dense. The other methods are such single points on r²SCAN+rVV10's lowest structures, scaled to their own volume of NiSi: rev-vdW-DF2 (390 eV, lengths × 1.009) and RPBE+D4 (390 eV, lengths × 0.9953). Neighbours are an element's atoms up to 1.25 times as far as its nearest. A segregation energy is a form's energy less that of the guest's lowest form in the perfect crystal, so a negative one means that the interface binds it. Whether the guest would dissolve or precipitate isn't tested.", "known_errors": "In our tests on 6 cases at interfaces, twice the area moved the lowest segregation energy by 0.04 eV on average (8% of the mean size, and at most 0.11 eV), and the change in the work of separation by 0.07 eV on average (8% of the mean size, and at most 0.18 eV). Harder searches on other potentials found a form over 0.05 eV lower, in the bulk or at the interface, in none of 20 random cases, and on the faces in 4 of 20. None of those tests had a compound wire or SiO2. ", "lab_check": "Too few measurements could be compared to pass or fail our segregation energies at interfaces. Against the only one, a loosely measured enthalpy at Al's interface with Al₂O₃, r²SCAN bound the guest too weakly, by 57% of the measured size.", "clean_interface": {"method": "r²SCAN+rVV10", "surface_cells_of_wire_and_partner": [4, 21], "angle_between_their_shortest_lattice_vectors_deg": 12.6, "wire_strain_percent": 0, "partner_principal_strains_percent": [2.4, 1.0], "wire_thickness_A": 15.1, "partner_thickness_A": 6.9, "wire_atoms_in_a_full_layer": 16, "wire_atoms_added_at_the_interface": 2, "wires_outer_layers": [{"atoms": 18, "spacing_from_the_partners_first_layer_A": 3.51}], "pairs_across_the_interface": {"Ni-C": {"shortest_A": 3.1}, "Si-C": {"shortest_A": 3.19}}, "work_of_separation_J_m2": 0.41, "parted_face": "The faces keep the interface's own arrangement or number of atoms, so they aren't both perfect.", "work_of_adhesion_against_a_perfect_face_J_m2": 0.42, "work_of_parting_one_layer_within_the_wire_J_m2": 3.27, "found_by": "learned potentials' searches over translations and the number of the wire's formula units, with the lowest forms relaxed in r²SCAN+rVV10. The orientation and termination were chosen, and the interface was kept sharp."}, "doubts": ["Some of these results are doubtful; see the notes after them."], "in_the_perfect_crystal": [{"form": "in place of Si", "r²SCAN+rVV10": {"site_without_the_guest": {"neighbours": "6 Ni at a mean 2.33 Å and 4 Si at a mean 2.90 Å", "Voronoi_volume_A3": 12.3}, "guest_to_neighbours_A": {"Si": [2.38, 2.38, 2.91], "Ni": [2.4, 2.4, 2.42, 2.46, 2.53, 2.53]}, "guest_Voronoi_volume_A3": 12.6, "largest_move_of_the_host_A": 0.19, "guest_Bader_charge_e": -0.1}}], "at_the_interface": [{"form": "in place of Si, 1.4 Å from the plane", "such_places_per_nm2": 0.88, "r²SCAN+rVV10": {"site_without_the_guest": {"neighbours": "3 Ni at a mean 2.36 Å, 4 Si at a mean 2.60 Å and 7 C at a mean 3.63 Å", "Voronoi_volume_A3": 16.3}, "guest_off_that_site_A": 0.32, "guest_to_neighbours_A": {"Si": [2.18, 2.29, 2.31, 2.5], "Ni": [2.4, 2.43, 2.59]}, "guest_Voronoi_volume_A3": 14.9, "largest_move_of_the_host_A": 0.32, "guest_Bader_charge_e": -0.42, "segregation_energy_eV": -1.32}}, {"form": "in place of Si, 1.6 Å from the plane", "such_places_per_nm2": 0.88, "r²SCAN+rVV10": {"site_without_the_guest": {"neighbours": "4 Ni at a mean 2.46 Å and 3 Si at a mean 2.59 Å", "Voronoi_volume_A3": 17.1}, "guest_to_neighbours_A": {"Si": [2.32, 2.33, 2.62], "Ni": [2.43, 2.47, 2.64, 2.71]}, "guest_Voronoi_volume_A3": 16.5, "largest_move_of_the_host_A": 0.3, "guest_Bader_charge_e": -0.09, "segregation_energy_eV": -1.05}}, {"form": "in place of Si, 3.0 Å from the plane", "such_places_per_nm2": 0.88, "r²SCAN+rVV10": {"site_without_the_guest": {"neighbours": "6 Ni at a mean 2.29 Å and 7 Si at a mean 2.98 Å", "Voronoi_volume_A3": 11.8}, "guest_off_that_site_A": 1.43, "guest_to_neighbours_A": {"Si": [2.32, 2.35, 2.38, 2.45, 2.6], "Ni": [2.41, 2.46, 2.57, 2.71, 2.73]}, "guest_Voronoi_volume_A3": 12.3, "largest_move_of_the_host_A": 1.59, "guest_Bader_charge_e": -0.23, "segregation_energy_eV": -0.81}}, {"form": "in place of Si, 3.4 Å from the plane", "such_places_per_nm2": 0.88, "r²SCAN+rVV10": {"site_without_the_guest": {"neighbours": "6 Ni at a mean 2.35 Å and 5 Si at a mean 2.92 Å", "Voronoi_volume_A3": 12.4}, "guest_off_that_site_A": 0.41, "guest_to_neighbours_A": {"Si": [2.25, 2.34, 2.76], "Ni": [2.47, 2.49, 2.49, 2.51, 2.54, 2.76, 2.99]}, "guest_Voronoi_volume_A3": 12.8, "largest_move_of_the_host_A": 0.49, "guest_Bader_charge_e": -0.15, "segregation_energy_eV": -0.74}}, {"form": "in place of Si, 3.2 Å from the plane", "such_places_per_nm2": 0.88, "r²SCAN+rVV10": {"site_without_the_guest": {"neighbours": "6 Ni at a mean 2.30 Å and 6 Si at a mean 2.92 Å", "Voronoi_volume_A3": 11.6}, "guest_off_that_site_A": 0.6, "guest_to_neighbours_A": {"Si": [2.28, 2.39, 2.54, 2.64, 2.73], "Ni": [2.38, 2.42, 2.69, 2.76, 2.77, 2.9]}, "guest_Voronoi_volume_A3": 12.7, "largest_move_of_the_host_A": 1.35, "guest_Bader_charge_e": -0.17, "segregation_energy_eV": -0.48}}, {"form": "in place of Si, 3.2 Å from the plane", "such_places_per_nm2": 0.88, "r²SCAN+rVV10": {"site_without_the_guest": {"neighbours": "6 Ni at a mean 2.30 Å and 5 Si at a mean 2.95 Å", "Voronoi_volume_A3": 11.9}, "guest_off_that_site_A": 0.69, "guest_to_neighbours_A": {"Si": [2.2, 2.32, 2.63], "Ni": [2.37, 2.4, 2.62, 2.68, 2.72, 2.79, 2.87]}, "guest_Voronoi_volume_A3": 12.5, "largest_move_of_the_host_A": 1.14, "guest_Bader_charge_e": -0.27, "segregation_energy_eV": -0.45}}, {"form": "in place of Si, 1.5 Å from the plane (the roomiest site)", "such_places_per_nm2": 0.88, "r²SCAN+rVV10": {"site_without_the_guest": {"neighbours": "4 Ni at a mean 2.30 Å and 1 Si at a mean 2.54 Å", "Voronoi_volume_A3": 18.9}, "guest_off_that_site_A": 1.46, "guest_to_neighbours_A": {"Si": [2.18, 2.45], "Ni": [2.42, 2.47, 2.55, 2.81]}, "guest_Voronoi_volume_A3": 18.6, "largest_move_of_the_host_A": 0.24, "guest_Bader_charge_e": -0.15, "segregation_energy_eV": -0.03}}, {"form": "in place of Si, 3.2 Å from the plane (the tightest site)", "such_places_per_nm2": 0.88, "r²SCAN+rVV10": {"site_without_the_guest": {"neighbours": "7 Ni at a mean 2.32 Å and 5 Si at a mean 3.02 Å", "Voronoi_volume_A3": 11.5}, "guest_off_that_site_A": 0.69, "guest_to_neighbours_A": {"Si": [2.37, 2.46, 2.58, 2.63], "Ni": [2.42, 2.42, 2.44, 2.47, 2.69, 2.77, 2.83, 2.89]}, "guest_Voronoi_volume_A3": 12.2, "largest_move_of_the_host_A": 0.95, "guest_Bader_charge_e": -0.07, "segregation_energy_eV": 0.15}}], "lowest_form": {"segregation_energy_eV": {"r²SCAN+rVV10": -1.32, "rev-vdW-DF2": -1.27, "RPBE+D4": -1.39}, "agreement": "The methods agree on the sign. In r²SCAN+rVV10, rev-vdW-DF2 and RPBE+D4 the interface binds the guest. They span 0.12 eV, or 9% of the largest."}, "cohesion": {"method": "The cell is parted between its two materials by 13 Å of vacuum, with a dipole correction, and relaxed. The change in the work of separation is the guest's energy on the faces less that in its lowest form at the interface (Rice and Wang's measure), so a positive one strengthens it and a negative one embrittles it. This is ideal brittle parting, with no plasticity, and it matters only as far as the guest gathers there. r²SCAN+rVV10 relaxed 3 of the potential's forms on the faces. The two materials stay joined at the cell's second interface.", "lab_check": "This sort missed its lab check, of the sign of a guest's effect on adhesion. With the guest in the lowest form that counted on either face, r²SCAN (in some cases r²SCAN+rVV10) had the right sign in 12 of 13 cases where it lowers a measured adhesion, and in 6 of 11 where it raises one (3 of 11 before we found values on oxides' faces unsound, and stopped counting them). With the guest kept on the wire's face those were 9 of 13 and 9 of 11. Most of the measurements are loose, and a bare face can be far more reactive than a real one.", "with_the_guest_on_the_face_of_the_wire": {"form": "in place of Si, 0.3 Å beneath the outermost plane of the face of NiSi, though open to the vacuum", "r²SCAN+rVV10": {"site_without_the_guest": {"neighbours": "3 Ni at a mean 2.37 Å and 4 Si at a mean 2.62 Å"}, "guest_off_that_site_A": 0.37, "guest_to_neighbours_A": {"Si": [2.18, 2.27, 2.31, 2.49], "Ni": [2.41, 2.42, 2.61]}, "largest_move_of_the_host_A": 0.35, "guest_Bader_charge_e": -0.42, "change_in_work_function_eV": 0.08, "segregation_energy_eV": -1.29}, "change_in_work_of_separation_eV_per_guest": {"r²SCAN+rVV10": 0.03, "rev-vdW-DF2": -0.02, "RPBE+D4": 0.03}, "at_this_coverage": {"r²SCAN+rVV10": {"J_m2": 0.0, "percent_of_the_clean_work": 1.0}}, "agreement": "In r²SCAN+rVV10, rev-vdW-DF2 and RPBE+D4 the value is within 0.05 eV of zero."}, "with_the_guest_on_the_face_of_the_other_material": "No form there counted, so there's no value, though that parting may be the easier one."}, "structure": {"about": "The lowest form at the interface, relaxed in r²SCAN+rVV10, in Å, from the guest outwards. The interface is normal to z.", "cell": [[5.098, 5.557, 0.0], [-10.196, 11.113, 0.0], [0.399, -1.539, 21.963]], "atoms": "Ni 0.00 0.00 0.00; Si -1.04 -0.68 -1.80; Si -1.23 1.93 0.06; Si 1.04 -2.06 0.02; Ni 1.12 2.11 0.20; Ni 2.42 -0.13 -0.25; Si 1.36 1.08 -1.80; Ni -2.58 0.01 -0.26; Ni -0.15 2.79 -1.89; Ni -0.19 -2.83 -1.83; C -0.25 -0.22 3.40; Ni -0.10 0.63 -3.51; C 1.13 0.22 3.41; C -1.30 0.75 3.40; Ni 2.39 -2.12 -1.92; C -0.57 -1.63 3.41; Si 0.75 -1.56 -3.49; Ni -2.73 -2.18 -1.75; Si -1.77 -3.57 -0.16; C 1.45 1.63 3.41; C 2.18 -0.75 3.40; Ni -3.40 2.32 0.26; C -0.98 2.16 3.40; Si -3.55 1.27 -1.81; Si 0.72 4.20 -0.15; Ni 2.46 -0.05 -3.50; C 0.40 2.60 3.41; C 0.48 -2.60 3.40; C -2.68 0.31 3.39; Ni -2.61 -0.03 -3.46; Si -1.75 2.18 -3.44; C 1.85 -2.16 3.40; C -1.95 -2.07 3.41; Si 4.05 -0.56 -1.78; C -3.00 -1.10 3.40; Si 3.18 -3.41 -0.13; Ni -2.67 3.45 -1.79; Ni 0.03 -4.83 -0.25; C 2.83 2.07 3.41; C 3.55 -0.31 3.39; Si 1.53 -4.31 -1.86; C -2.03 3.13 3.37; Si -1.80 -3.42 -3.45; C -3.73 1.28 3.36; Ni -5.14 0.70 -0.26; C 0.15 -4.01 3.40; C 3.88 1.10 3.40; Si -1.04 -0.64 -5.15; C 0.72 4.01 3.39; Si -1.02 4.95 -1.81; Si 0.83 4.02 -3.49; C 2.91 -3.13 3.39; C -3.41 2.69 3.35; Si 1.52 1.23 -5.15; Ni -0.16 2.74 -5.15; C 4.61 -1.28 3.38; Ni -0.18 -2.83 -5.16; C -1.71 4.54 3.36; Ni 4.92 -2.75 -1.77; Si 3.37 -3.40 -3.50; C -0.33 4.98 3.37; Ni -0.08 -4.91 -3.51; Si 5.87 -1.42 -0.20; Ni 2.39 -2.14 -5.15; C 4.28 -2.69 3.37; Si -4.34 4.25 -0.15; Ni 2.51 -5.57 -0.29; C 1.21 -4.99 3.38; Ni -2.56 5.58 -0.27; C -5.11 0.84 3.36; Ni -5.23 2.79 -1.77; Ni -2.71 -2.14 -5.16; C 2.58 -4.54 3.38; Ni -5.15 0.67 -3.48; Si -3.55 1.24 -5.13; Si 4.07 -0.64 -5.15; C -4.46 3.66 3.35; Ni -2.70 3.43 -5.15; Si -4.26 4.01 -3.44; Ni -0.07 0.64 -6.81; C 1.08 0.17 6.78; C 0.02 1.14 6.78; Si 1.52 -4.32 -5.15; C 0.75 -1.24 6.78; Ni 4.99 -4.81 -0.28; C -1.35 0.70 6.78; Si 5.88 -1.54 -3.46; C -2.76 5.51 3.35; C -0.62 -1.68 6.78; C -1.68 -0.71 6.78; Si 0.79 -1.55 -6.81; Ni -2.62 5.54 -3.47; Ni 2.49 -5.60 -3.51; Si -1.02 4.94 -5.12; Si -6.88 2.13 -0.17; C 2.45 0.62 6.77; C -6.16 1.81 3.35; Ni 2.48 -0.04 -6.81; C 0.35 2.55 6.78; C 0.88 -6.39 3.38; C 5.33 -3.66 3.36; Ni -2.62 -0.03 -6.81; C 1.80 -2.21 6.77; Si -1.75 2.15 -6.81; C -4.13 5.07 3.35; C -2.41 1.67 6.77; C 3.63 -5.51 3.36; C -5.83 3.22 3.35; C -0.95 -3.09 6.78; C -3.05 -1.15 6.78; Si 4.07 -6.16 -1.79; C 2.77 2.03 6.78; C 1.72 3.00 6.78; C 3.50 -0.36 6.77; C -0.71 3.53 6.76; C 3.18 -1.77 6.76; Ni 4.95 -2.82 -5.15; C -2.08 3.08 6.76; C 1.48 -3.62 6.77; Ni -5.24 2.75 -5.14; C -3.78 1.23 6.75; Ni 5.04 -4.90 -3.47; C 5.01 -5.07 3.35; Si 3.34 2.14 -6.81; C 0.10 -4.06 6.77; C -4.11 -0.18 6.76; Si -3.60 6.83 -1.79; Si 0.79 4.02 -6.80; Si -6.82 2.18 -3.44; C -2.44 6.92 3.35; C 6.71 -3.22 3.35; Ni 2.40 -7.68 -1.81; Si 3.35 -3.41 -6.80; C 1.93 -7.37 3.36; C -0.38 4.94 6.75; C 3.31 -6.92 3.35; Ni -0.07 -4.92 -6.81; C 4.23 -2.74 6.74; C -3.14 4.05 6.74; C 2.53 -4.59 6.75; Ni -5.16 0.65 -6.79; Si -1.02 -0.63 -8.48; C -4.83 2.20 6.74; C -0.22 -5.47 6.77; Si 1.52 1.23 -8.48; C 3.91 -4.15 6.74; C -4.51 3.61 6.74; Ni -0.16 2.74 -8.45; Ni -0.15 -2.83 -8.45; Si -4.29 4.02 -6.80; Si 4.10 -6.18 -5.13; Ni 2.40 -2.14 -8.45; C 5.60 -2.30 6.74; C -1.44 5.91 6.74; C -2.81 5.47 6.74; Ni -2.70 -2.13 -8.46; Si 5.90 -1.54 -6.80; Ni -2.61 5.53 -6.79; Ni 2.49 -5.59 -6.79; Si -3.56 6.80 -5.13; Si -3.57 1.24 -8.48; C 2.21 -6.00 6.75; C -6.21 1.76 6.74; C 0.83 -6.44 6.75; Si 4.08 -0.63 -8.48; Ni -2.70 3.43 -8.45; Ni 2.40 -7.69 -5.13; Si 1.53 -4.33 -8.48; Ni 5.04 -4.91 -6.80; C 4.96 -5.12 6.74; Si -1.02 4.94 -8.47; C 6.66 -3.27 6.74; Ni -0.07 0.63 -10.13; Ni 4.95 -2.82 -8.44; C 3.26 -6.97 6.74; Si 0.82 -1.56 -10.14; Ni -5.25 2.74 -8.44; Ni 0.22 1.21 10.29; C 6.33 -4.68 6.74; Si 1.95 -0.23 10.22; Si -1.74 7.71 -6.79; Ni 2.48 -0.03 -10.13; C 4.63 -6.53 6.74; Ni -2.63 -0.02 -10.14; Si -0.60 -2.24 10.22; Si -1.74 2.16 -10.14; Si -3.15 -0.23 10.21; Ni -2.33 1.88 10.28; Si -0.60 3.33 10.21; Ni 2.77 1.88 10.29; Si 3.37 2.15 -10.15; Si 0.81 4.01 -10.14; C 2.93 -8.38 6.74; Ni 0.23 -4.36 10.28; Si 3.37 -3.41 -10.14; Ni -0.07 -4.93 -10.13; Ni 2.78 -3.68 10.29; Si 4.51 -2.24 10.22; Ni -5.17 0.64 -10.13; Si -3.56 6.79 -8.47; Ni -4.88 1.21 10.29; Si -6.11 4.94 -8.47; Ni 2.40 -7.69 -8.44; Si -4.28 4.01 -10.14; Ni 2.48 -5.59 -10.13; Ni -2.62 5.54 -10.13; Si 5.92 -1.56 -10.14; Si 1.95 -5.80 10.22; Si -3.13 5.32 10.20; Si -5.68 3.33 10.21; Ni 5.33 -4.36 10.28; Si -1.73 7.72 -10.14; Ni -2.32 7.45 10.28; Ni -5.16 6.19 -10.13"}, "notes_on_the_results": {"doubts": ["In RPBE+D4, in the perfect crystal, the program questioned a state or an energy (dispersion_reference_change)."]}, "run_times": ["r²SCAN+rVV10 stresses of the perfect crystal, for its lattice, in the DFT code (8 atoms): 113 s on 16 vCPUs (AMD EPYC).", "relaxations with the learned potential PET-MAD, which propose the guest's sites, 3 runs (96 to 214 atoms): 71 to 819 s each on 16 vCPUs (AMD EPYC).", "r²SCAN+rVV10 relaxation, 9 runs (96 to 214 atoms): 108 to 758 s each on 8 vCPUs (AMD EPYC).", "r²SCAN+rVV10 single point, with a search for lower electronic states, in the DFT code (96 atoms): 674 s on 8 vCPUs (AMD EPYC).", "r²SCAN+rVV10 single point, with a search for lower electronic states, in the DFT code, 11 runs (96 to 214 atoms): 20 to 59 s each on one H200.", "rev-vdW-DF2 stresses of the perfect crystal, for its lattice, in the DFT code (8 atoms): 86 s on 16 vCPUs (AMD EPYC).", "rev-vdW-DF2 single point, with a search for lower electronic states, in the DFT code, 2 runs (96 atoms): 213 to 314 s each on 8 vCPUs (AMD EPYC).", "RPBE+D4 stresses of the perfect crystal, for its lattice, in the DFT code (8 atoms): 76 s on 16 vCPUs (AMD EPYC).", "RPBE+D4 single point, with a search for lower electronic states, in the DFT code, 2 runs (96 atoms): 163 to 195 s each on 8 vCPUs (AMD EPYC).", "r²SCAN+rVV10 relaxation, 8 runs (214 atoms): 292 to 996 s each on 16 vCPUs (AMD EPYC).", "r²SCAN+rVV10 single point, with a search for lower electronic states, in the DFT code (214 atoms): 905 s on 16 vCPUs (AMD EPYC).", "rev-vdW-DF2 single point, with a search for lower electronic states, in the DFT code, 4 runs (214 atoms): 20 to 35 s each on one H200.", "RPBE+D4 single point, with a search for lower electronic states, in the DFT code, 4 runs (214 atoms): 19 to 37 s each on one H200.", "r²SCAN+rVV10 relaxation, 6 runs (214 atoms): 27 to 49 s each on one H200."]}